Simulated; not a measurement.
{"formula": "KTbS2", "space_group": "R-3m", "property": "point defect", "of": {"defect": "Cl on S's site"}, "method": {"name": "r²SCAN+rVV10 supercell at one k-point, searched from several starting structures in PBEsol, corrected for its size, and set against HSE06's band edges", "program": "VASP 6.6.1, with our DFT code for the band edges and the permittivity, and pydefect 0.10.1 for the correction"}, "notes": ["Charges from +1 to −1 were calculated, in a supercell of 48 atoms whose images lie 11.1 Å apart. There, at one mean-value k-point, away from Γ, VASP relaxed ten defect structures with PBEsol, and then, with r²SCAN+rVV10, the best at each charge that the defect held. A relaxation stops, often at its first step in the second functional, once it is predicted to gain under 4 meV more in the first or 8 meV in the second, and that gain is counted. One that runs out of steps may have up to 50 meV left. The size correction (after Kumagai and Oba) uses a static permittivity of 7.0 to 13.4 by axis.", "The remaining notes are on the crystal's structure and ground state.", "Tb is calculated as trivalent, with its 4f electrons held in the core, so their moment and levels are left out. Its PAW file is pslibrary's, regenerated with an added f projector that was set by agreement with VASP.", "The gap in r²SCAN+rVV10 is usually too narrow, but the 4f levels that are left out, above all Pr's and Tb's, can really lie inside a wide gap, and make the real one narrower still."], "caution": "Some of these results are doubtful; see the notes after them.", "structure": {"cell": {"a": 4.037, "c": 21.801}, "sites": [["K", "3a", 0, 0, 0], ["Tb", "3b", 0, 0, 0.5], ["S", "6c", 0, 0, 0.2351]], "relaxed_in": "r²SCAN+rVV10", "starting_structure": "a measured one from the Crystallography Open Database"}, "values": {"host_band_gap_eV": 3.2, "stable_charges": [1, 0], "transition_levels": [{"charges": "+1/0", "above_valence_band_eV": 3.13, "below_conduction_band_eV": 0.06, "kind": "shallow donor"}], "formation_energy_with_fermi_level_at_valence_band_top_eV": {"+1": -2.0, "0": 1.14}, "formation_energy_with_fermi_level_in_mid_gap_eV": -0.4, "growth_for_these_energies": {"favours_the_defect": "most", "chemical_potentials_from_elements_at_0_K_eV": {"Cl": -3.62, "S": -3.17}, "in_equilibrium_with": ["solid KCl from the Materials Project", "solid TbS from the Materials Project"]}}, "ground_state": {"method": "r²SCAN+rVV10", "program": "our DFT code", "energy_above_hull_meV_per_atom": 0, "magnetic_order_without_4f_moments": "none"}, "notes_on_the_results": {"notes": ["Aligned by the mean electrostatic potential, HSE06's valence-band top lies 0.36 eV below r²SCAN+rVV10's, and its conduction-band bottom 0.22 eV above r²SCAN+rVV10's, whose gap is 2.62 eV with the supercell's settings. The 4f electrons of Tb are held in the core, so any band edge, level or trapping that they would bring is left out. Unless it is said below, a deep level stays put while those edges move, so its depth changes by that edge's shift.", "The level (+1/0) is shallow: no deeper state of its electron was found by a search that began in PBEsol, and a hydrogen-like model with a calculated band mass of 0.53 free-electron masses binds it by roughly 0.062 eV.", "At a charge of +1, it has 3 Tb at 2.92 Å and 3 K at 3.22 Å, where S had 3 Tb at 2.77 Å and 3 K at 3.17 Å.", "At a charge of −1 the extra electrons spread widely from each of the search's usual starting structures that settled in PBEsol, whose conduction band lies too low. So four distorted starting structures were relaxed again at a k-point where that band lies 0.37 eV higher. None gave a settled structure with those electrons localised in the gap. A DX centre isn't ruled out.", "Cl₂ is taken as no richer than at 1000 K and 1 bar, and all else is at 0 K. With the Fermi level less than 2.00 eV above the valence-band top its energy is below zero, so it would form until it had pushed the Fermi level back.", "Only the nearest neighbours are listed, so longer bonds may be left out. HSE06 often makes so wide a gap too narrow, by a few tenths of an eV or, in the widest, by over 2 eV, so levels may lie further from one edge or both than is given, and one just inside the true gap may be missed. The edges' error also passes into the formation energies of charged states, and of those with a shallow or localised carrier."], "on_the_method": {"known_error": "Twenty donors' levels were 0.15 eV from measured ones on average, but the seven deeper than 0.1 eV were 0.4 off and the worst 1.4; formation energies were 0.5 eV off for Schottky and Frenkel pairs, nearly all in halides, and a like calculation of neutral oxygen vacancies was 0.8 eV off."}}, "run_times": {"this_property": ["Our DFT code, r²SCAN single point, 2 runs (4 atoms): 6 s (108 k-points) and 8 s (400 k-points) on 4 vCPUs (AMD EPYC).", "Our DFT code, r²SCAN single point with band energies, 3 runs (4 atoms): from 5 s (108 k-points, bands at 8 k-points) to 7 s (196 k-points, bands at 4 k-points) on 4 vCPUs (AMD EPYC), summing to 19 s.", "Our DFT code, HSE06 single point (4 atoms, 108 k-points): 12 s on 16 vCPUs (AMD EPYC).", "Our DFT code, r²SCAN DFPT Γ-point phonons, permittivity and Born charges with their ground state (4 atoms, 108 k-points, 256-point k-mesh for the field's response in a reduced basis, 400-point k-mesh for the sum of the electric susceptibility): 2.7 min on 4 vCPUs (AMD EPYC).", "pydefect, finite-size charge corrections, 9 runs: 2 to 3 s each on 4 vCPUs (AMD EPYC), summing to 23 s.", "Its runs, timed or not, include those on the perfect crystal, and any on an element, but not those behind its hull of competing phases."]}}